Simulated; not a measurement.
{"formula": "Mg3N2", "space_group": "Ia-3", "property": "point defect", "of": {"defect": "Si on N's site", "site": ["N", "8a", 0, 0, 0]}, "method": {"name": "HSE06 supercell at one k-point, with the atoms held where r²SCAN left them after a search in PBEsol, and corrected for its size", "program": "VASP 6.6.1, with our DFT code for the band gap and the permittivities, and pydefect 0.10.1 for the correction", "known_error": "Only two deep acceptors' levels were checked, which were 0.06 and 0.13 eV deeper than measured."}, "notes": ["The remaining notes are on the crystal's structure and ground state.", "The gap in r²SCAN is typically 20 to 30% too narrow, by our tests."], "caution": "Some of these results are doubtful; see the notes after them.", "structure": {"cell": {"a": 9.932}, "sites": [["Mg", "48e", 0.0978, 0.139, 0.6323], ["N", "8a", 0, 0, 0], ["N", "24d", 0.2808, 0, 0.25]], "relaxed_in": "r²SCAN", "starting_structure": "a calculated one from the Materials Project"}, "values": {"host_band_gap_eV": 2.75, "stable_charges": [3, 0, -1], "further_charges_may_be_stable": true, "transition_levels": [{"charges": "+3/0", "above_valence_band_eV": 1.66, "below_conduction_band_eV": 1.1}, {"charges": "0/-1", "above_valence_band_eV": 2.03, "below_conduction_band_eV": 0.72}]}, "ground_state": {"method": "r²SCAN", "program": "our DFT code", "energy_above_hull_meV_per_atom": 0, "magnetic_order": "none"}, "notes_on_the_results": {"notes": ["Charges from +3 to −1 were calculated, in a supercell of 80 atoms whose images lie 9.9 Å apart. There, at one mean-value k-point, away from Γ, VASP relaxed 17 defect structures with PBEsol, and then, with r²SCAN, the best at each charge that the defect held. A relaxation stops, often at its first step in the second functional, once it is predicted to gain under 4 meV more in the first or 8 meV in the second, and that gain is counted. One that runs out of steps may have up to 50 meV left. The size correction (after Kumagai and Oba) uses a static permittivity of 9.7. Of two sites it is on the one that is lowest at a charge of −1, by 0.44 eV in PBEsol. Its other charges were started only there, and on another site its levels may differ.", "VASP then ran HSE06 on five of the defect's structures and on the perfect cell, with the atoms held. Those are the states that were stable in r²SCAN or might become so, and the hybrid hasn't tested any other charge. The valence-band top is the perfect cell's highest level, moved by r²SCAN's step from its k-point to the true top, and the gap of 2.8 eV is HSE06's by our DFT code.", "As the Fermi level rises through the gap, the defect's charge goes from +3 to 0, then −1. (+3/0) lies 1.66 eV above the valence-band top and 1.10 eV below the conduction-band bottom. It takes more than one electron at once (negative U), and there the charge +2 lies 0.84 eV higher and +1 lies 0.18 eV higher. (0/−1) lies 2.03 eV above the valence-band top and 0.72 eV below the conduction-band bottom.", "Counting from the valence-band top, the study from r²SCAN's energies, in the same gap, has (+3/+1) at 1.59 eV; (+1/0) at 1.61 eV; (0/−1) at 2.18 eV.", "At a charge of −1, it has 6 Mg at 2.39 Å, where N had 6 Mg at 2.14 Å. At a charge of 0, with one unpaired electron and 40% of the atoms' spin on one Si, it has 6 Mg at 2.43 to 2.46 Å, where N had 6 Mg at 2.14 Å. At a charge of +3, it has 3 N at 1.83 to 2.06 Å, where N had 6 Mg at 2.14 Å, and lies 2.1 Å off the site, and one Mg atom has moved 2.3 Å away from the defect's site.", "Not every starting structure settled in the search for a distortion that traps an electron at a charge of +3, so a lower state at a charge of +2 may have been missed.", "No charge more positive than +3 was calculated, though it may reach one, so a level may be missing. At a charge of +3 it has moved so far that it is really an interstitial beside a vacancy. Only the nearest neighbours are listed, so longer bonds may be left out.", "HSE06 often makes so wide a gap too narrow, by a few tenths of an eV or, in the widest, by over 2 eV, so levels may lie further from one edge or both than is given, and one just inside the true gap may be missed."]}, "run_times": {"this_property": ["Our DFT code, r²SCAN single point (40 atoms, 3×3×3 k-mesh): 6 s on 4 vCPUs (Intel Xeon).", "Our DFT code, HSE06 single point with band energies (40 atoms, 3×3×3 k-mesh, bands at 1 k-point): 51 s on 16 vCPUs (AMD EPYC).", "Our DFT code, r²SCAN single point with band energies (40 atoms, 32 k-points, bands at 4 k-points): 11 s on 4 vCPUs (Intel Xeon).", "Our DFT code, r²SCAN DFPT Γ-point phonons, permittivity and Born charges with their ground state (40 atoms, 32 k-points, 32-point k-mesh for the density and further k-points of its own for the field's response): 98 s on 16 vCPUs (AMD EPYC).", "pydefect, finite-size charge corrections, 23 runs: 2 to 4 s each on 4 vCPUs, summing to 58 s.", "Its runs, timed or not, include those on the perfect crystal, and the semilocal search for the defect's structures."]}}